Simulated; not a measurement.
{"formula": "Y6CrGe2S14", "space_group": "P1", "property": "surface energy and band edges", "of": {"face": "(0 1 1)", "terminations": ["S, with S at 0.42 Å and Y at 1.05 Å beneath it as cut", "S, with S at 0.41 Å and Y at 1.01 Å beneath it as cut"]}, "method": {"name": "r²SCAN on a slab, with HSE06 for the band edges that are marked so", "program": "dft", "known_error": "Magnets with a gap are untested, and on ten faces of other crystals ionisation energies were on average 0.8 eV too low in r²SCAN and 0.4 eV off in HSE06, and up to 1.7 and 1.1 too low."}, "notes": ["The slab was started in the crystal's magnetic order, and no other was tried at the face.", "The moments are sizes, for each element's outermost atoms, however deep those lie. Each is within a sphere whose radius is about 0.4 of its atom's shortest bond, so a change in that bond at the face changes the value by that alone.", "The cut breaks 13.8 Y–S (2.80 to 3.08 Å) bonds per nm², for the two new faces together.", "The slab's two sides differ, so its energy and stress are their means, and any pair of numbers is in the order of the terminations.", "The slab's atoms weren't shaken in DFT, so any distortion that orders the orbitals at the face may have been missed. In our tests with a U on six faces whose ions have a choice of orbitals, shaking lowered two surface energies, by 12 and 23%.", "The slab is bare and stoichiometric. A learned potential (PET-OMat) chose its cut and starting positions, from which r²SCAN relaxed it, with its middle held. A reconstruction may have been missed.", "The remaining notes are on the crystal's structure and ground state.", "r²SCAN can choose the wrong magnetic order, or give one to a crystal that really has none."], "caution": "The crystal's structure or ground state is in some doubt; see the notes after the results.", "values": {"mean_surface_energy_J_per_m2": 0.66, "ionisation_energy_eV": [4.38, 4.44], "electron_affinity_eV": [3.76, 3.82], "ionisation_energy_hse06_eV": [5.17, 5.21], "electron_affinity_hse06_eV": [3.41, 3.45], "mean_tensile_surface_stress_averaged_over_directions_N_per_m": 1.5, "outer_atoms_move_out_from_slab_middle_A": [{"S": {"least": -0.18, "greatest": -0.04}}, {"S": 0.01}], "moment_within_spheres_of_topmost_atoms_μB": [{"Cr": 3.28}, {"Cr": 3.22}], "their_moment_within_spheres_in_the_crystal_μB": [{"Cr": 3.28}, {"Cr": 3.28}]}, "structure": {"cell": {"a": 5.897, "b": 9.684, "c": 9.783, "alpha": 60.57, "beta": 89.49, "gamma": 89.98}, "sites": [["Y", "1a", 0, 0, 0], ["Y", "1a", 0.0007, 0.5028, 0.9211], ["Y", "1a", 0.492, 0.6438, 0.1419], ["Y", "1a", 0.4914, 0.7239, 0.5634], ["Y", "1a", 0.4941, 0.2177, 0.64], ["Y", "1a", 0.9953, 0.0859, 0.414], ["Cr", "1a", 0.8036, 0.865, 0.7743], ["Ge", "1a", 0.4229, 0.1938, 0.1124], ["Ge", "1a", 0.9138, 0.5305, 0.4463], ["S", "1a", 0.0387, 0.1076, 0.6816], ["S", "1a", 0.0411, 0.7663, 0.6316], ["S", "1a", 0.0559, 0.7067, 0.0396], ["S", "1a", 0.2629, 0.9568, 0.2553], ["S", "1a", 0.2636, 0.3434, 0.1999], ["S", "1a", 0.2673, 0.2852, 0.8769], ["S", "1a", 0.2864, 0.5266, 0.4508], ["S", "1a", 0.5565, 0.0167, 0.52], ["S", "1a", 0.5723, 0.9601, 0.923], ["S", "1a", 0.5731, 0.6222, 0.8788], ["S", "1a", 0.7563, 0.3838, 0.3554], ["S", "1a", 0.756, 0.7674, 0.3046], ["S", "1a", 0.7545, 0.4383, 0.6818], ["S", "1a", 0.7948, 0.1974, 0.1097]], "relaxed_in": "r²SCAN", "starting_structure": "a calculated one from the Materials Project", "slab": {"atoms": 138, "thickness_A": 25.2, "surface_cell": {"a": 11.5, "b": 11.41, "gamma": 118.0}}}, "ground_state": {"method": "r²SCAN", "program": "dft", "energy_above_hull_meV_per_atom": 16, "magnetic_order": "antiferromagnetic"}, "notes_on_the_results": {"notes": ["The remaining notes are on the crystal's structure and ground state.", "Without a U, the gap in r²SCAN of a compound with moments on an open d shell can be several times too narrow."]}, "run_times": {"this_property": ["The learned potential PET-OMat, first guess at the structure, which DFT may not use (46 atoms): 11 s on 4 vCPUs (Intel Xeon).", "The learned potential PET-OMat, screening and relaxations of candidate slabs, 5 runs: from 77 s (at most 96 atoms, 1 face) to 4.7 min (at most 200 atoms, 6 faces) on 16 vCPUs (AMD EPYC), summing to 13 min.", "r²SCAN single point, 25 runs (spin-polarised): from 40 s (46 atoms, 36 k-points) to 11 min (138 atoms, 9 k-points, cell with vacuum) on 16 vCPUs, summing to 1.7 h.", "r²SCAN single point, 5 runs (138 atoms, spin-polarised, cell with vacuum): from 7.9 min (25 k-points) to 23 min (24 k-points) on 32 vCPUs, summing to 74 min.", "r²SCAN relaxation in a fixed cell, 6 runs (spin-polarised, cell with vacuum): from 1.9 min (92 atoms, 4 k-points, 7 steps) to 11 min (138 atoms, 6 k-points, 9 steps) on 16 vCPUs, summing to 34 min.", "r²SCAN single point with band energies, 5 runs (spin-polarised): from 18 s (46 atoms, 12 k-points, bands at 1 k-point) to 12 min (138 atoms, 9 k-points, bands at 14 k-points, cell with vacuum) on 16 vCPUs, summing to 32 min.", "HSE06 single point with band energies (46 atoms, 8 k-points, bands at 4 k-points, spin-polarised): 2.6 min on 32 vCPUs (AMD EPYC).", "HSE06 single point, 3 runs (92 atoms, 4 k-points, spin-polarised, cell with vacuum): 11 to 13 min each on 16 vCPUs, summing to 35 min.", "Together these used 99 vCPU-hours.", "These runs were for 8 cuts of its faces together."]}}